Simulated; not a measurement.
{"formula": "PbC10N2H8Br2", "space_group": "C2/m", "property": "spin–orbit splittings at the band edges", "method": {"name": "r²SCAN with spin–orbit coupling", "program": "dft", "known_error": "In our tests on 11 semiconductors with no atom heavier than tellurium, r²SCAN's split-off energies were typically 5% under the measured ones (in Carrier and Wei, arXiv:cond-mat/0403409), while its gaps are usually too narrow, and its spin splittings have had only one test against measurement (Sakano et al., arXiv:1205.3005)."}, "notes": ["The bands, and so the gap, were made self-consistent with spin–orbit coupling, with no atom moved.", "The crystal has an inversion, which with time reversal keeps every level twofold, so no band's spins are split.", "Coordinates of k are in the reciprocal axes of the conventional cell.", "The remaining notes are on the crystal's structure and ground state.", "Without spin–orbit coupling, the gap in r²SCAN+rVV10 of a halide of Tl or Pb is typically about 10% too narrow."], "values": {"r²SCAN_gap_without_the_coupling_eV": 2.31, "r²SCAN_gap_with_the_coupling_eV": 2.27, "valence_top_at": "near k = (0.75, 0, −0.15)", "conduction_bottom_at": "zone-boundary point k = (1, 0, −0.5)", "valence_spin_splitting_meV": 0, "valence_spin_splitting_coefficient_α_eV_Å": 0, "conduction_spin_splitting_meV": 0, "conduction_spin_splitting_coefficient_α_eV_Å": 0}, "structure": {"cell": {"a": 12.064, "b": 12.419, "c": 4.135, "beta": 97.69}, "sites": [["N", "4g", 0, 0.2146, 0], ["H", "8j", 0.1475, 0.2228, 0.8], ["H", "8j", 0.1551, 0.4202, 0.7921], ["Pb", "2a", 0, 0, 0], ["C", "4g", 0, 0.4405, 0], ["C", "8j", 0.0823, 0.2701, 0.8902], ["C", "8j", 0.0856, 0.3815, 0.8858], ["Br", "4i", 0.1825, 0, 0.5722]], "relaxed_in": "r²SCAN+rVV10", "starting_structure": "a measured one from the Crystallography Open Database"}, "ground_state": {"method": "r²SCAN+rVV10", "program": "dft", "energy_above_hull_meV_per_atom": 192, "magnetic_order": "none"}, "notes_on_the_results": {"notes": ["Without the coupling, neither edge is a threefold level that lies clear of the other bands, so no split-off energy is given."]}, "run_times": {"this_property": ["r²SCAN single point (23 atoms, 40 k-points): 11 s on 4 vCPUs (AMD EPYC).", "r²SCAN single point (23 atoms, 135 k-points): 8 s on 16 vCPUs (AMD EPYC).", "r²SCAN single point with band energies, 3 runs (23 atoms, 40 k-points): from 7 s (bands at 40 k-points) to 12 s (bands at 34 k-points) on 16 vCPUs (AMD EPYC), summing to 27 s.", "r²SCAN+SOC single point with band energies (23 atoms, 40 k-points, with a search for the band edges over many further k-points): 15 s on 16 vCPUs (AMD EPYC).", "Together these used 14 vCPU-minutes."]}}